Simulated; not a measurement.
{"formula": "CaMg4Au5", "space_group": "P4/mmm", "property": "relaxed structure and formation energy", "method": {"name": "r²SCAN", "program": "dft", "known_error": "On alloys and other crystals with few anions or none in our tests, it missed measured formation enthalpies by 0.05 eV per atom and volumes by 1.5% on average. Its competing phases and elements may have used any of our builds. Put on one zero, their energies agreed within 0.13 meV per atom in nine of ten, but about one magnetic run in fifty ended in another state."}, "notes": ["A learned potential took the relaxation's first steps, and DFT finished it. No distortion of lower symmetry was looked for, except any that an order of spins or orbitals brings, so the crystal may be unstable against one.", "The values with spin–orbit coupling rest on a further run, with no atom moved. All the others leave it out.", "The hull is built from a list of measured and predicted phases of these elements, in the same method. Most of those were relaxed by a learned potential and then loosely by DFT, which in a few left the potential's cell as it was.", "In our tests the cohesive energies of 22 transition metals missed by 0.4 eV per atom on average, and a compound carries its elements' errors in proportion.", "The states at the Fermi level are averaged over about 0.1 eV.", "A label such as Mg1 counts that element's sites, in the structure's order.", "The formation energy is relative to fcc Ca, hcp Mg and fcc Au.", "Our list of phases has no other structure of this formula, so none was compared."], "structure": {"cell": {"a": 3.35, "c": 16.599}, "sites": [["Ca", "1a", 0, 0, 0], ["Mg", "2g", 0, 0, 0.2147], ["Mg", "2g", 0, 0, 0.4054], ["Au", "1d", 0.5, 0.5, 0.5], ["Au", "2h", 0.5, 0.5, 0.1227], ["Au", "2h", 0.5, 0.5, 0.3105]], "relaxed_in": "r²SCAN", "before_relaxation": {"source": "a calculated one from the Alexandria database", "space_group": "P4/mmm", "cell": {"a": 3.396, "c": 16.644}, "sites": [["Ca", "1a", 0, 0, 0], ["Mg", "2g", 0, 0, 0.2138], ["Mg", "2g", 0, 0, 0.4052], ["Au", "1d", 0.5, 0.5, 0.5], ["Au", "2h", 0.5, 0.5, 0.1219], ["Au", "2h", 0.5, 0.5, 0.3099]]}}, "values": {"formation_energy_eV_per_atom": -0.644, "energy_above_hull_meV_per_atom": 15, "cohesive_energy_eV_per_atom": 3.25, "band_gap_eV": 0.0, "states_at_fermi_level_per_eV_per_atom": 0.33, "unenhanced_sommerfeld_coefficient_mJ_per_K2_per_mol_of_atoms": 0.78, "density_g_per_cm3": 10.0, "volume_Å3_per_atom": 18.63, "magnetic_order": "none", "formation_energy_with_spin_orbit_eV_per_atom": -0.654, "band_gap_with_spin_orbit_eV": 0.0, "states_at_fermi_level_with_spin_orbit_per_eV_per_atom": 0.33, "dimensions_of_bonding": 3, "is_polar": false, "nearest_neighbours_Å": {"Mg–Au": 2.82, "Ca–Au": 3.12}, "neighbours": {"Ca": "8 Au at 3.12 Å and 4 Ca at 3.35 Å", "Mg1": "8 Au (4 at 2.82 and 4 at 2.85 Å) and 1 Mg at 3.17 Å", "Mg2": "8 Au at 2.84 Å and 6 Mg (1 at 3.14, 1 at 3.17 and 4 at 3.35 Å)", "Au1": "8 Mg at 2.84 Å and 6 Au (2 at 3.15 and 4 at 3.35 Å)", "Au2": "4 Mg at 2.82 Å, 5 Au (1 at 3.12 and 4 at 3.35 Å) and 4 Ca at 3.12 Å", "Au3": "8 Mg (4 at 2.84 and 4 at 2.85 Å) and 6 Au (1 at 3.12, 1 at 3.15 and 4 at 3.35 Å)"}, "shortest_distances_of_other_pairs_Å": {"Ca–Mg": 3.56}, "lowest_mixture_of_other_formulas": [{"formula": "MgAu", "space_group": "Pm-3m", "share_of_atoms": 0.8, "formation_energy_eV_per_atom": -0.61, "structure_is_from": "the Materials Project"}, {"formula": "CaAu", "space_group": "P2_1/m", "share_of_atoms": 0.2, "formation_energy_eV_per_atom": -0.853, "structure_is_by_analogy": true}], "energy_above_that_mixture_meV_per_atom": 15}, "notes_on_the_results": {"notes": ["The relaxed crystal is itself among the listed phases, one from Alexandria.", "No lower state came from starting with parallel spins."]}, "run_times": {"relaxation_and_ground_state": ["The learned potential PET-MAD, first guess at the structure, which DFT may not use (10 atoms): 12 s on 4 vCPUs (AMD EPYC).", "r²SCAN single point, 5 runs (10 atoms): from 12 s (50 k-points, spin-polarised) to 21 s (256 k-points, spin-polarised, light settings) on 4 vCPUs (AMD EPYC), summing to 83 s.", "r²SCAN relaxation, 2 runs (10 atoms): 13 s (256 k-points, 8 steps) and 15 s (484 k-points, 6 steps) on 16 vCPUs (AMD EPYC).", "r²SCAN single point with band energies (10 atoms, 288 k-points, bands at 141 k-points): 11 s on 16 vCPUs (AMD EPYC).", "r²SCAN single point with density of states (10 atoms, 98 k-points, 784-point k-mesh for the density of states): 19 s on 4 vCPUs (AMD EPYC).", "r²SCAN+SOC single point with density of states (10 atoms, 98 k-points, 784-point k-mesh for the density of states): 21 s on 16 vCPUs (AMD EPYC).", "Together these used 24 vCPU-minutes."]}}